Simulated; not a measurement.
{"formula": "In3AsSe3", "space_group": "Cm", "property": "point defect", "of": {"defect": "P on Se's site", "site": ["Se", "2a", 0.6791, 0, 0.5337]}, "method": {"name": "r²SCAN+rVV10 supercell at one k-point, searched from several starting structures in PBEsol, corrected for its size, and set against HSE06's band edges", "program": "VASP 6.6.1, with our DFT code for the band edges and the permittivity, and pydefect 0.10.1 for the correction", "known_error": "Twenty-four acceptors' levels were 0.26 eV from measured ones on average, and mostly too deep, and localised holes were up to 0.8 eV too deep; formation energies were 0.5 eV off for Schottky and Frenkel pairs, nearly all in halides, and a like calculation of neutral oxygen vacancies was 0.8 eV off."}, "notes": ["Only the nearest neighbours are listed, so longer bonds may be left out."], "caution": "Some of these results are doubtful; see the notes after them.", "values": {"host_band_gap_eV": 0.91, "stable_charges": [0, -1], "further_charges_may_be_stable": true, "transition_levels": [{"charges": "0/-1", "above_valence_band_eV": 0.47, "below_conduction_band_eV": 0.44, "kind": "hole localised at the defect"}], "formation_energy_with_fermi_level_at_valence_band_top_eV": {"+1": 0.88, "0": 0.87, "-1": 1.34}, "formation_energy_with_fermi_level_in_mid_gap_eV": 0.87, "growth_for_these_energies": {"favours_the_defect": "most", "chemical_potentials_from_elements_at_0_K_eV": {"P": 0.0, "Se": -0.65}, "in_equilibrium_with": ["the phases into which the crystal would decompose, in its place", "elemental P", "solid In₂Se₃ (structure by analogy)", "solid InP from the Materials Project"]}, "unpaired_electrons": {"0": 1, "-1": 0}, "capture_of_a_carrier": {"charge_before": 0, "captures": "electron", "zero_phonon_line_eV": 0.44, "relaxation_energy_eV": 0.49, "mean_phonon_energy_meV": 16, "huang_rhys_factor": 30.6, "classical_barrier_to_nonradiative_capture_eV": 0.0, "emission_peak_if_radiative_eV": null, "emission_width_at_300_K_eV": null}}, "structure": {"cell": {"a": 13.842, "b": 4.151, "c": 7.222, "beta": 100.05}, "sites": [["In", "2a", 0, 0, 0], ["In", "2a", 0.2285, 0, 0.7639], ["In", "2a", 0.488, 0, 0.4961], ["As", "2a", 0.4215, 0, 0.8107], ["Se", "2a", 0.1847, 0, 0.0887], ["Se", "2a", 0.6791, 0, 0.5337], ["Se", "2a", 0.9121, 0, 0.2988]], "relaxed_in": "r²SCAN+rVV10", "starting_structure": "a calculated one from the Materials Project"}, "ground_state": {"method": "r²SCAN+rVV10", "program": "our DFT code", "energy_above_hull_meV_per_atom": 18, "magnetic_order": "none"}, "notes_on_the_results": {"notes": ["Charges from +1 to −3 were calculated, in a supercell of 56 atoms whose images lie 11.0 Å apart. There, at one mean-value k-point, away from Γ, VASP relaxed 19 defect structures with PBEsol, and then, with r²SCAN+rVV10, the best at each charge that the defect held. A relaxation stops, often at its first step in the second functional, once it is predicted to gain under 4 meV more in the first or 8 meV in the second, and that gain is counted. One that runs out of steps may have up to 50 meV left. The size correction (after Kumagai and Oba) uses a static permittivity of 10.1 to 16.7 by axis, from our DFT code's perturbation theory with r²SCAN. That functional gives this crystal a direct gap of only 0.50 eV, so the permittivity is a rough one, from a coarse k-mesh that avoids the points of high symmetry. Of three sites it is on the one that is lowest at a charge of −1, by 0.07 and 0.90 eV in PBEsol. Its other charges were started only there, and on another site its levels may differ.", "Aligned by the mean electrostatic potential, HSE06's valence-band top lies 0.29 eV below r²SCAN+rVV10's, and its conduction-band bottom 0.19 eV above r²SCAN+rVV10's, whose gap is 0.43 eV with the supercell's settings. Unless it is said below, a deep level stays put while those edges move, so its depth changes by that edge's shift.", "At the level (0/−1) the hole is localised on a pair of Se that were 4.00 Å apart. Its energy is taken from the orbital that it empties, in the distorted cell with that orbital filled, since r²SCAN would spread it out, and moves with the valence-band top from r²SCAN to HSE06. It isn't known whether the defect can turn positive, since no starting structure put a second hole into the first one's distortion.", "At a charge of −1, it has 3 In at 2.50 to 2.54 Å, where Se had 3 In at 2.61 to 2.67 Å. At a charge of 0 the defect has the localised hole. It is shared by two Se, which close from 4.00 to 3.30 Å and hold 39% and 37% of its orbital.", "At a charge of +1 it or the atoms near it can rearrange, but the best such structure that was found misses being stable by 0.01 eV where it comes nearest: it has 3 In at 2.49 to 2.55 Å, where Se had 3 In at 2.61 to 2.67 Å, and 4 Se atoms have moved 0.8 to 0.9 Å off their sites.", "These energies put the crystal 18 meV per atom above its competing phases of other formulas, which is within the functional's error, so it is taken as level with them, which narrows the chemical potentials' range or fixes them.", "At a charge of 0 the defect can capture an electron from the conduction-band bottom, which frees 0.44 eV. The atoms then move, by 7.9 amu^½ Å in mass-weighted distance, and give 0.49 eV to phonons, which is more than that, so it gives off no light. Of that relaxation, 0.08 eV is the correction for the cell's size, mostly for the ions' polarisation beyond it. The motion and its forces are only those within the cell. By the forces that set off that motion, the phonons' mean energy is 16 meV, and so the Huang–Rhys factor is 31. The two states' parabolas cross 0.00 eV up, which is the classical barrier to capture without light. Any error in HSE06's gap passes into these energies. Stiff modes rule the phonons' mean energy, so the Huang–Rhys factor is a lower bound. In our tests in GaN, this method's emission peaks were 0.15 to 0.9 eV too low.", "By this method a hole also traps itself in the perfect crystal, by 0.15 eV, so no more than the rest of its depth binds it to the defect.", "The remaining notes are on the crystal's structure and ground state.", "In r²SCAN+rVV10, a gap as narrow as this crystal's is often half the real one, or less."]}, "run_times": {"this_property": ["Our DFT code, r²SCAN single point, 2 runs (7 atoms): 6 s (48 k-points) and 22 s (200 k-points) on 4 vCPUs (Intel Xeon).", "Our DFT code, r²SCAN single point with band energies, 3 runs (7 atoms): from 18 s (120 k-points, bands at 16 k-points) to 27 s (120 k-points, bands at 194 k-points) on 4 vCPUs, summing to 69 s.", "Our DFT code, HSE06 single point with band energies (7 atoms, 80 k-points, bands at 1 k-point): 2.5 min on 16 vCPUs (AMD EPYC).", "Our DFT code, r²SCAN DFPT permittivity and Born charges with their ground state (7 atoms, 48 k-points): 6.0 min on 4 vCPUs (Intel Xeon Platinum 8488C).", "Our DFT code, r²SCAN DFPT Γ-point phonons with their ground state (7 atoms, 48 k-points): 37 min on 4 vCPUs (Intel Xeon).", "pydefect, finite-size charge corrections, 30 runs: 2 to 3 s each on 4 vCPUs (AMD EPYC), summing to 69 s.", "Its runs, timed or not, include those on the perfect crystal, and any on an element, but not those behind its hull of competing phases."]}}